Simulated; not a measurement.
{"formula": "Ba4CoRe2O12", "space_group": "R-3m", "property": "band gap", "method": {"name": "HSE06, without phonons or spin–orbit coupling, but for the values that name the coupling", "program": "dft", "known_error": "In our tests on 44 magnetic insulators of 3d metals, HSE06 missed the measured gap, mostly an edge of absorption, by 0.7 eV on average, and was usually too wide."}, "notes": ["The least direct gap is taken within one spin.", "HSE06's band edges were sought on its k-mesh, at points where the ground state's bands lie at or near their edges, and where its own levels pointed to a narrower gap. So a place that symmetry doesn't fix is usually taken from those bands, and is only rough.", "That is with the moments along c, and is only an estimate, since a magnet's band edges may be other states in the two methods.", "Coordinates of k are in the reciprocal axes of the conventional cell.", "The remaining notes are on the crystal's structure and ground state.", "r²SCAN+U can choose the wrong magnetic order, or give one to a crystal that really has none."], "caution": "The crystal's structure or ground state is in some doubt; see the notes after the results.", "values": {"band_gap_eV": 2.49, "gap_type": "indirect", "valence_top_at": "zone-boundary point k = (0.5, 0, 0.5)", "conduction_bottom_at": "Γ", "least_direct_gap_eV": 2.56, "least_direct_gap_at": "near k = (0, 0.5, 0.25)", "band_gap_with_spin_orbit_eV": 2.47, "sizes_of_the_largest_moments_within_atomic_spheres_μB": {"Co": 2.67}}, "structure": {"cell": {"a": 5.715, "c": 27.807}, "sites": [["Ba", "6c", 0, 0, 0.131], ["Ba", "6c", 0, 0, 0.2919], ["Co", "3a", 0, 0, 0], ["Re", "6c", 0, 0, 0.4192], ["O", "18h", 0.1562, 0.8438, 0.4541], ["O", "18h", 0.1567, 0.8433, 0.6229]], "relaxed_in": "r²SCAN+U (U = 2.3 eV on Co)", "starting_structure": "a calculated one from the Materials Project"}, "ground_state": {"method": "r²SCAN+U", "program": "dft", "energy_above_hull_meV_per_atom": 0, "band_gap_eV": 1.8, "band_gap_with_spin_orbit_eV": 1.78, "magnetic_order": "ferromagnetic", "kind_of_order_is_decided_in_this_method": false}, "notes_on_the_results": {"notes": ["Both edges belong to the minority spin.", "The gap with spin–orbit coupling is HSE06's, less the 0.02 eV that the coupling takes from the gap in r²SCAN+U on this structure.", "The remaining notes are on the crystal's structure and ground state.", "The magnetic order is undecided, since the lowest states are too close to rank with confidence.", "The gap depends on the order: in r²SCAN+U and on the same k-points, another state, with opposed spins and no net moment, has a gap that is 0.11 eV wider."]}, "run_times": {"this_property": ["HSE06 single point with band energies (19 atoms, 32 k-points, bands at 2 k-points, spin-polarised): 67 s on 16 vCPUs (AMD EPYC)."]}}